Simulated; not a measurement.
{"formula": "C6H14N2O9", "space_group": "C2/c", "property": "spin–orbit splittings at the band edges", "method": {"name": "r²SCAN with spin–orbit coupling", "program": "dft", "known_error": "In our tests on 11 semiconductors with no atom heavier than tellurium, r²SCAN's split-off energies were typically 5% under the measured ones (in Carrier and Wei, arXiv:cond-mat/0403409), while its gaps are usually too narrow, and its spin splittings have had only one test against measurement (Sakano et al., arXiv:1205.3005)."}, "notes": ["The bands, and so the gap, were made self-consistent with spin–orbit coupling, with no atom moved.", "The crystal has an inversion, which with time reversal keeps every level twofold, so no band's spins are split.", "Coordinates of k are in the reciprocal axes of the conventional cell.", "The remaining notes are on the crystal's structure and ground state.", "In a crystal of molecules, the gap in r²SCAN+rVV10 was typically 35 to 45% narrower than by G₀W₀ in our tests."], "structure": {"cell": {"a": 17.284, "b": 5.665, "c": 13.9, "beta": 127.36}, "sites": [["C", "8f", 0.1082, 0.0401, 0.15], ["C", "8f", 0.1128, 0.2084, 0.6071], ["C", "8f", 0.2156, 0.3533, 0.9687], ["H", "8f", 0.0407, 0.273, 0.2412], ["H", "8f", 0.0668, 0.409, 0.8525], ["H", "8f", 0.1025, 0.147, 0.8343], ["H", "8f", 0.1069, 0.4588, 0.1342], ["H", "8f", 0.1027, 0.1913, 0.9562], ["H", "8f", 0.2251, 0.4398, 0.9064], ["H", "8f", 0.226, 0.4834, 0.0334], ["O", "4e", 0, 0.3781, 0.25], ["O", "8f", 0.1041, 0.055, 0.2364], ["O", "8f", 0.1059, 0.3784, 0.666], ["O", "8f", 0.1086, 0.2096, 0.092], ["O", "8f", 0.1213, 0.2335, 0.5272], ["N", "8f", 0.1142, 0.2666, 0.8982]], "relaxed_in": "r²SCAN+rVV10", "starting_structure": "a measured one from the Crystallography Open Database"}, "values": {"r²SCAN_gap_without_the_coupling_eV": 3.77, "r²SCAN_gap_with_the_coupling_eV": 3.77, "valence_top_at": "near k = (0.08, 0.47, −0.08)", "conduction_bottom_at": "zone-boundary point k = (1, 0, 0)", "valence_spin_splitting_meV": 0, "valence_spin_splitting_coefficient_α_eV_Å": 0, "conduction_spin_splitting_meV": 0, "conduction_spin_splitting_coefficient_α_eV_Å": 0}, "ground_state": {"method": "r²SCAN+rVV10", "program": "dft", "energy_above_hull_meV_per_atom": 101, "magnetic_order": "none"}, "notes_on_the_results": {"notes": ["Without the coupling, neither edge is a threefold level that lies clear of the other bands, so no split-off energy is given."]}, "run_times": {"this_property": ["r²SCAN single point, 2 runs (62 atoms): 8 s (24 k-points) and 17 s (81 k-points) on 16 vCPUs (Intel Xeon).", "r²SCAN single point with band energies, 2 runs (62 atoms, 24 k-points): 10 s (bands at 43 k-points) and 24 s (bands at 63 k-points) on 16 vCPUs.", "r²SCAN single point with band energies (62 atoms, 24 k-points, bands at 11 k-points): 15 s on 4 vCPUs (AMD EPYC).", "r²SCAN+SOC single point with band energies (62 atoms, 24 k-points, with a search for the band edges over many further k-points): 37 s on 16 vCPUs (Intel Xeon).", "Together these used 27 vCPU-minutes."]}}